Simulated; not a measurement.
{"formula": "La6SiBi2Te3", "space_group": "C2/m", "property": "Bader charges", "method": {"name": "r²SCAN+rVV10, with Bader's analysis of the density", "program": "our DFT code", "known_error": "In our tests on over 100 crystals, our DFT code's and VASP's mean charges of an element differed by 0.01 e in the median, and by about 0.3 e at most, in perchlorates, where our DFT code's match a calculation with all the electrons."}, "notes": ["A Bader charge is not an oxidation state: in a salt it's usually smaller, and in an alloy it also counts how the atoms share the space.", "Our own script averages the atoms' charges, and gives any maximum of the density on a bond between two like atoms of a non-metal or metalloid to those atoms.", "Electrons between the atoms, as in an electride, count as an atom's unless the density has a maximum there.", "The values leave out spin–orbit coupling."], "structure": {"cell": {"a": 19.999, "b": 4.576, "c": 9.213, "beta": 103.16}, "sites": [["La", "4i", 0.1565, 0, 0.0794], ["La", "4i", 0.1662, 0, 0.5823], ["La", "4i", 0.4993, 0, 0.2268], ["Si", "2a", 0, 0, 0], ["Bi", "4i", 0.3334, 0, 0.6657], ["Te", "2c", 0, 0, 0.5], ["Te", "4i", 0.3301, 0, 0.165]], "relaxed_in": "r²SCAN+rVV10", "starting_structure": "a calculated one from the Alexandria database"}, "values": {"mean_charges_e": {"La": 1.55, "Si": -1.98, "Bi": -1.59, "Te": -1.37}, "mean_basin_volumes_Å3": {"La": 24.8, "Si": 38.9, "Bi": 45.2, "Te": 44.2}}, "ground_state": {"method": "r²SCAN+rVV10", "program": "our DFT code", "energy_above_hull_meV_per_atom": 14, "magnetic_order": "none"}, "run_times": {"this_property": ["Our DFT code, r²SCAN+rVV10 single point with Bader charges (12 atoms, 240 k-points): 27 s on 16 vCPUs (AMD EPYC)."]}}